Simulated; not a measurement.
{"formula": "LaV0.75Sc0.25O3", "space_group": "P2_1/c", "property": "random alloy", "of": {"alloy": "LaV1-xScxO3", "x": 0.25}, "method": {"name": "r²SCAN+U (U = 1 eV on V) on a special quasirandom cell of 80 atoms, at 0 K and without the entropy of mixing; the gap is HSE06's without spin–orbit coupling, from that cell's highest filled level to its lowest empty one", "program": "The DFT code, and icet 4.0 for the arrangement", "known_error": "In our tests on seven magnetic oxides of Ti or V, HSE06's gap was 0.9 to 2.2 eV wider than the measured one."}, "notes": ["The gap is that of one small arrangement, whose outermost levels may lie on a few atoms, so it can differ in a larger cell.", "In our tests two codes' mixing energies differed by up to 1.3 meV per atom, which here would be 0.03 eV in the interaction parameter.", "r²SCAN+U can choose the wrong magnetic order for an end member, or give one to a crystal that really has none.", "The cell holds only 4 Sc atoms, so it is a rough stand-in for a random alloy.", "The distances are means over each shared site's 6 nearest atoms.", "Sc is spread evenly over 2 kinds of site, though real atoms may prefer one.", "The formation energy is relative to double hcp La, hcp Sc (ferromagnetic in r²SCAN, unlike the real metal; the moments lower that metal by about 40 meV per Sc atom), V's fitted energy and O₂'s fitted energy."], "structure": {"cell": {"a": 5.58, "b": 5.61, "c": 9.71, "beta": 124.92}, "sites": [["La", "4e", 0.2434, 0.0365, 0.7502], [{"V": 0.75, "Sc": 0.25}, "2a", 0, 0, 0], [{"V": 0.75, "Sc": 0.25}, "2d", 0.5, 0, 0.5], ["O", "4e", 0.1665, 0.2133, 0.4569], ["O", "4e", 0.2422, 0.7106, 0.4566], ["O", "4e", 0.3345, 0.0187, 0.2539]], "relaxed_in": "r²SCAN+U", "starting_structure": "one between the relaxed LaVO3 and LaScO3, both begun in the structure of LaVO3, which is a measured one from the Crystallography Open Database"}, "values": {"band_gap_eV": 2.68, "mixing_energy_meV_per_atom": 5.4, "interaction_parameter_eV_per_shared_site": 0.145, "formation_energy_eV_per_atom": -3.424, "net_spin_moment_μB_per_atom": null, "mean_sizes_of_spin_moments_in_atomic_spheres_μB": {"V": 1.49}, "density_g_per_cm3": 6.3, "volume_Å3_per_atom": 12.46, "volume_above_vegards_law_percent": 0.2, "mean_nearest_neighbour_distances_Å": {"V–O": 2.02, "Sc–O": 2.08}}, "ground_state": {"method": "r²SCAN+U", "program": "dft", "energy_above_hull_meV_per_atom": 5}, "notes_on_the_results": {"notes": ["The cell's spins were started in the antiferromagnetic order that was found for LaVO3, with its ions' orbitals filled as in the end members. No other start was tried, so a lower state may exist, and a real alloy's spins may be disordered. The mixing energy is taken from each end member's own lowest state, which for LaScO3 has no moments.", "The cell's net moment of 0.05 μB per atom doesn't count as a value, since it depends on how this one arrangement shares the atoms between the two directions of spin.", "The structure is the supercell's average, in LaVO3's symmetry, and the atoms lie up to 0.10 Å from its sites. A learned potential took the relaxation's first steps, and DFT finished it."]}, "run_times": {"this_property": ["r²SCAN+U single point, 10 runs (20 atoms): from 9 s (36 k-points, light settings) to 75 s (36 k-points, spin-polarised) on 4 vCPUs, summing to 5.2 min.", "r²SCAN+U single point, 18 runs (spin-polarised): from 11 s (20 atoms, 36 k-points, light settings) to 13 min (80 atoms, 48 k-points) on 16 vCPUs, summing to 19 min.", "r²SCAN+U search for the lowest filling of the orbitals, 3 runs (20 atoms, spin-polarised, light settings): from 95 s (12 k-points) to 5.2 min (18 k-points) on 4 vCPUs, summing to 8.9 min.", "r²SCAN+U relaxation, 4 runs (20 atoms, 36 k-points, spin-polarised): from 51 s (5 steps) to 4.1 min (14 steps) on 4 vCPUs (Intel Xeon), summing to 7.8 min.", "r²SCAN+U relaxation, 2 runs (20 atoms, 150 k-points, spin-polarised, 2 steps): 4 to 8 s each on one H100 GPU.", "r²SCAN+U relaxation (80 atoms, 12 k-points, spin-polarised, 6 steps): 6.7 min on 16 vCPUs (AMD EPYC).", "r²SCAN+U single point with band energies, 3 runs (spin-polarised): from 49 s (20 atoms, 150 k-points, bands at 144 k-points) to 20 min (80 atoms, 48 k-points, bands at 79 k-points) on 16 vCPUs, summing to 36 min.", "r²SCAN+U single point with band energies, 2 runs (20 atoms, 150 k-points, spin-polarised): 47 s (bands at 30 k-points) and 94 s (bands at 52 k-points) on 4 vCPUs.", "The learned potential PET-MAD, first guess at the structure, which DFT may not use (20 atoms): 12 s on 4 vCPUs (AMD EPYC).", "r²SCAN single point, 3 runs (20 atoms): from 19 s (36 k-points, spin-polarised) to 24 s (150 k-points) on 4 vCPUs (AMD EPYC), summing to 64 s.", "r²SCAN relaxation, 2 runs (20 atoms): 7 s (24 k-points, 5 steps) and 16 s (36 k-points, 6 steps) on 16 vCPUs (AMD EPYC).", "r²SCAN single point with band energies, 3 runs (20 atoms, 150 k-points): from 10 s (bands at 19 k-points) to 14 s (bands at 72 k-points) on 16 vCPUs (AMD EPYC), summing to 34 s.", "The learned potential PET-OMat, relaxations of the shaken end members, with the choice of their supercell (80 atoms): 30 s on 4 vCPUs (Intel Xeon).", "icet and the learned potential PET-OMat, search for a special quasirandom structure, and its relaxation to start DFT from (80 atoms): 31 s on 4 vCPUs (Intel Xeon).", "r²SCAN+U relaxation, unconverged, 3 runs (80 atoms, 12 k-points, spin-polarised): from 10 min (6 steps) to 13 min (8 steps) on 16 vCPUs (AMD EPYC), summing to 33 min.", "HSE06 single point with band energies (80 atoms, 8 k-points, bands at 3 k-points, spin-polarised): 11 min on 32 vCPUs (AMD EPYC).", "Together these used 33 vCPU-hours and 13 s of an H100.", "Its runs, timed or not, include those on its pure end members."]}}